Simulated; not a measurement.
{"title": "First ligand exchange, on Ge(100)-(2×1), with one SH and one H on each dimer, and every SH on the same side of the row: Si₂Cl₆ binds at S–H and loses Cl as HCl", "sort": "first ligand exchange", "process": "Steps of this sort occur in a precursor's half-cycle of atomic layer deposition. These molecules and this surface are one of many combinations that were calculated for comparison, and need not be a working process.", "equation": "S–H* + Si₂Cl₆ → S–Si(SiCl₃)Cl₂* + HCl", "notation": "A star marks what is bound to the surface. SiCl₃ is trichlorosilyl.", "surface": "Ge(100)-(2×1), with one SH and one H on each dimer, and every SH on the same side of the row", "molecules": ["Si₂Cl₆, hexachlorodisilane (HCDS)", "HCl, hydrogen chloride"], "series": [{"series": "on several surfaces: Si₂Cl₆ binds at X–H and loses Cl as HCl", "what_changes": "the surface", "here": "Ge(100)-(2×1), with one SH and one H on each dimer, and every SH on the same side of the row"}], "method": {"slab": "The slab was cut from the bulk crystal, with 7 atomic layers and an H-capped back. The lowest 2 layers and their H are held. The best arrangements from annealing with the learned potential PET-MAD-S were at most 0.01 eV lower in DFT. The cell has r²SCAN+rVV10's own lattice constants. For this record DFT relaxed all but the 32 held atoms of the slab's 84 (Ge₅₆H₂₄S₄), in a periodic cell of 11.31 by 11.31 Å at 90° (1.28 nm²) that is 30 Å high.", "dft": "Plane-wave PAW DFT in our DFT code, with a cutoff of 510 eV (around which the plane waves fade out), a 2×2 mesh of k-points shifted from Γ by 0.5 and 0.5 of a step, Gaussian smearing of 0.01 eV and a dipole correction. Each gas is one molecule in a box, at the same cutoff. Structures were converged on r²SCAN+rVV10's own forces, to 0.03 eV/Å unless a doubt says otherwise, by our optimiser, in which a learned potential only chooses the next point. Each energy is then a single point with a search for lower electronic states, magnetic ones included. The values in HSE06-D3(BJ), rev-vdW-DF2, RPBE and ωB97M-V are such single points on r²SCAN+rVV10's structures, and not those methods' own minima or saddles. RPBE has no dispersion term, so can put a state that dispersion binds, as it does a large adsorbed molecule, far too high.", "search": "Paths were searched with the potential PET-MAD (PET-MAD-S 1.6, learned from r²SCAN without spin), with D3(BJ) added. From 2 choices of reacting atoms it relaxed 287 poses with the bonds half made, tried to climb from 34 of them to saddles, and drove the bonds from 20 other starts, and found 53 paths, repeats included. A second learned potential made 180 further searches for saddles and relaxed 200 poses of the adsorbed gas. 8 of the lowest paths were then tried in DFT. The record gives one that runs downhill from the gas if there is one, and otherwise the lowest, preferring those without side reactions. Each saddle has a negative curvature in DFT, and was followed down on both sides. A lower path, or another reaction altogether, may exist. Any barrier between the gas and the path's start wasn't searched for in DFT.", "clusters": "A value “on a cluster” is the slab's in ωB97M-V, plus the named method's less ωB97M-V's on H4Cl6GeSSi2, which is cut from each structure around the reacting atoms, with H on its 3 cut bonds. A gas is its own cluster. Those runs are our DFT code's, all-electron and scalar-relativistic, with the functionals in x2c-TZVPPall with added diffuse functions, and with no counterpoise correction. CCSD(T) is on restricted Hartree–Fock orbitals, with a frozen core and frozen natural orbitals, in x2c-TZVPPall, and MP2 adds the step to x2c-QZVPPall with diffuse functions, without extrapolating. Whatever the cluster leaves out, such as most of a molecule's binding by dispersion, stays the hybrid's. As a test of the cut, the change from r²SCAN+rVV10 to ωB97M-V in the barrier differs by 0.12 eV between cluster and slab, or 13% of that value.", "zero_point_terms": "They are harmonic, from the vibrations of 11 atoms at and around the reacting bonds, with all the others held. Each is for r²SCAN+rVV10's own states, and needn't suit a method whose value is between others.", "warnings": "The optimiser's points go through the program's interface for dynamics, which can warn of a trajectory's energy whenever the search jumps to an unrelated structure. A real change of electronic state at a given structure shows against its single point, and is then listed as a doubt."}, "known_errors": ["This sort of step missed our check against measurements. Against 4 measured apparent activation energies, of silanes with silica's OH and of water with Al–CH₃, with zero-point terms added, r²SCAN+rVV10 was off by 0.27 eV on average (31% of their mean size), and too low in 2. On the same structures the error was 0.26 eV (30%) in HSE06-D3(BJ), 0.28 eV (33%) in rev-vdW-DF2, 0.48 eV (56%) in RPBE. Of 5 differences over 0.3 eV between those cases, r²SCAN+rVV10 had the right sign in 3, and was off by 0.45 eV (55%) on average. One reference was measured in supercritical CO₂, and one is our slope through two measured rates. No barrier of a metal precursor, or on a nitride, was checked. As a rough test of energies, one molecule's ligand exchanges in r²SCAN+rVV10 released this share of a whole cycle's measured heat, which includes the film's condensation: 72% for Al₂O₃.", "In 97 random steps of this kind, searched with one potential, a second search with twice the tries found a path more than 0.1 eV lower, or one with no barrier, in 16, where barriers averaged 0.9 eV. Three slower ones hadn't ended, and neither search can find a mechanism that wasn't among its routes.", "On our structures, mostly of non-metals, VASP's single points repeated 133 of r²SCAN+rVV10's barriers to 0.008 eV on average (1% of their mean size), and 159 reaction energies to 0.012 eV (1%). A finer k-mesh moved such values by under 0.01 eV on average (under 1%), and by 0.17 eV at most.", "Energies are electronic ones, extrapolated to no smearing, with no zero-point, thermal or entropy terms and no spin–orbit coupling. They hold for this slab and coverage, and the slab's size wasn't varied for this case."], "reacting_bonds": {"site_and_mechanism": "at an SH bonded to one Ge, with that group's own hydrogen", "bonds_to_form": ["H74–Cl90", "Si85–S73"], "bonds_to_break": ["S73–H74", "Si85–Cl90"]}, "outcome": "Two saddles were found on the path.", "values": [{"quantity": "barrier", "definition": "The energy of saddle 2 less that of the adsorbed complex. It's the path's largest rise from a minimum to a later saddle. The path itself starts 0.12 eV above the latter, and no barrier between those two was calculated.", "eV": {"r²SCAN+rVV10": 0.89, "CCSD(T) on a cluster": 1.0, "HSE06-D3(BJ)": 0.86, "rev-vdW-DF2": 0.83, "RPBE": 1.88, "ωB97M-V": 0.87}, "agreement": "The slab's 4 methods with dispersion span 0.06 eV, or 7% of r²SCAN+rVV10's value.", "zero_point_term_to_add_eV": {"r²SCAN+rVV10": -0.02}}, {"quantity": "saddle's energy from the gas", "definition": "The energy of saddle 2 less that of the reactants apart. It's negative where the saddle lies below the gas's level.", "eV": {"r²SCAN+rVV10": 0.49, "CCSD(T) on a cluster": 0.52, "HSE06-D3(BJ)": 0.29, "rev-vdW-DF2": 0.45, "RPBE": 2.15, "ωB97M-V": 0.39}, "agreement": "The slab's 4 methods with dispersion agree on the sign, and span 0.20 eV, or 41% of r²SCAN+rVV10's value. RPBE, without dispersion, has the same sign as r²SCAN+rVV10.", "zero_point_term_to_add_eV": {"r²SCAN+rVV10": -0.01}}, {"quantity": "reverse barrier", "definition": "The energy of saddle 2 less that of the path's end. It's the largest such rise on the way back from the path's end.", "eV": {"r²SCAN+rVV10": 0.37, "CCSD(T) on a cluster": 0.42, "HSE06-D3(BJ)": 0.37, "rev-vdW-DF2": 0.3, "RPBE": 0.54, "ωB97M-V": 0.3}, "agreement": "The slab's 4 methods with dispersion span 0.07 eV, or 19% of r²SCAN+rVV10's value.", "zero_point_term_to_add_eV": {"r²SCAN+rVV10": 0.0}}, {"quantity": "largest rise", "definition": "Each method's own largest rise from one state to a later one, between the reactants and the products, among the states that it calculated. In r²SCAN+rVV10 it's from the adsorbed complex to saddle 2.", "eV": {"r²SCAN+rVV10": 0.89, "CCSD(T) on a cluster": 1.0, "HSE06-D3(BJ)": 0.86, "rev-vdW-DF2": 0.83, "RPBE": 2.15, "ωB97M-V": 0.87}, "agreement": "The slab's 4 methods with dispersion span 0.06 eV, or 7% of r²SCAN+rVV10's value.", "zero_point_term_to_add_eV": {"r²SCAN+rVV10": -0.02}}, {"quantity": "adsorption energy", "definition": "The energy of the adsorbed complex less that of the reactants apart. It's negative where the gas binds, before it reacts. Only places near the reacting sites were searched.", "eV": {"r²SCAN+rVV10": -0.41, "CCSD(T) on a cluster": -0.48, "HSE06-D3(BJ)": -0.57, "rev-vdW-DF2": -0.38, "RPBE": 0.26, "ωB97M-V": -0.48}, "agreement": "The slab's 4 methods with dispersion agree on the sign, and span 0.19 eV, or 46% of r²SCAN+rVV10's value. RPBE, without dispersion, has the opposite sign to r²SCAN+rVV10.", "zero_point_term_to_add_eV": {"r²SCAN+rVV10": 0.01}}, {"quantity": "reaction energy", "definition": "The energy of the products apart less that of the reactants apart. It's negative where the step releases energy. The surface after was relaxed from this path's end, and may not be in its lowest form.", "eV": {"r²SCAN+rVV10": 0.22, "CCSD(T) on a cluster": 0.08, "HSE06-D3(BJ)": -0.02, "rev-vdW-DF2": 0.24, "RPBE": 1.25, "ωB97M-V": 0.1}, "agreement": "The slab's 4 methods with dispersion lie on both sides of zero, and span 0.26 eV, or 118% of r²SCAN+rVV10's value. RPBE, without dispersion, has the same sign as r²SCAN+rVV10.", "zero_point_term_to_add_eV": {"r²SCAN+rVV10": -0.04}}, {"quantity": "reaction energy to the lowest product found", "definition": "The same equation's energy, to the lowest product of a separate search over sites and conformers, which a learned potential proposed and DFT relaxed. No path to that product was calculated. This case's series take this value. Its route or site, before it relaxed: at an SH bonded to one Ge, with that group's own hydrogen. In it S73 is bonded to Si85 and Ge49; Si85 is bonded to Cl90, Cl92, S73 and Si87.", "eV": {"r²SCAN+rVV10": 0.01, "HSE06-D3(BJ)": -0.2, "rev-vdW-DF2": 0.0, "RPBE": 0.59, "ωB97M-V": -0.06}, "agreement": "The slab's 4 methods with dispersion lie on both sides of zero, and span 0.21 eV."}, {"quantity": "reaction energy before anything leaves", "definition": "The energy of the path's end less that of the reactants apart.", "eV": {"r²SCAN+rVV10": 0.12, "CCSD(T) on a cluster": 0.1, "HSE06-D3(BJ)": -0.08, "rev-vdW-DF2": 0.15, "RPBE": 1.61, "ωB97M-V": 0.09}, "agreement": "The slab's 4 methods with dispersion disagree on the sign, and span 0.23 eV, or 192% of r²SCAN+rVV10's value. RPBE, without dispersion, has the same sign as r²SCAN+rVV10.", "zero_point_term_to_add_eV": {"r²SCAN+rVV10": 0.0}}, {"quantity": "desorption energy of what leaves", "definition": "The energy of the products apart less that of the path's end. It includes the surface's relaxation afterwards, and no barrier to it was searched for.", "eV": {"r²SCAN+rVV10": 0.11, "CCSD(T) on a cluster": -0.02, "HSE06-D3(BJ)": 0.06, "rev-vdW-DF2": 0.08, "RPBE": -0.36, "ωB97M-V": 0.01}, "agreement": "The slab's 4 methods with dispersion agree on the sign, and span 0.10 eV, or 91% of r²SCAN+rVV10's value. RPBE, without dispersion, has the opposite sign to r²SCAN+rVV10.", "zero_point_term_to_add_eV": {"r²SCAN+rVV10": -0.04}}], "rate_constants": {"about": "log₁₀ of rates in s⁻¹ over one saddle at one site, by harmonic transition-state theory. Each takes its method's energies, and r²SCAN+rVV10's quantum vibrations of the atoms that the zero-point terms cover, with those under 50 cm⁻¹ raised to that. The spread is that of the methods with dispersion. It isn't the whole error, since tunnelling, other paths, anharmonic motion and the other atoms' entropy are left out. None is given where a barrier is too low for the theory, or from a molecule that the method binds by under 3kT. They haven't been checked against measurements, and aren't rates of growth or etching.", "tables": [{"of": "From the gas over saddle 2. It's for a free site and an ideal gas at 1 Torr, and holds while adsorbed molecules mostly desorb again. None is given where they would mostly fill the site.", "rates": [{"celsius": 100, "log10_per_second": {"r²SCAN+rVV10": -7.7, "CCSD(T) on a cluster": -8.1, "HSE06-D3(BJ)": -5.0, "rev-vdW-DF2": -7.2, "RPBE": -30.1, "ωB97M-V": -6.4}, "spread_in_decades": 3.1}, {"celsius": 200, "log10_per_second": {"r²SCAN+rVV10": -6.1, "CCSD(T) on a cluster": -6.5, "HSE06-D3(BJ)": -4.1, "rev-vdW-DF2": -5.8, "RPBE": -23.8, "ωB97M-V": -5.2}, "spread_in_decades": 2.4}, {"celsius": 300, "log10_per_second": {"r²SCAN+rVV10": -5.1, "CCSD(T) on a cluster": -5.4, "HSE06-D3(BJ)": -3.4, "rev-vdW-DF2": -4.8, "RPBE": -19.7, "ωB97M-V": -4.3}, "spread_in_decades": 2.0}, {"celsius": 400, "log10_per_second": {"r²SCAN+rVV10": -4.4, "CCSD(T) on a cluster": -4.6, "HSE06-D3(BJ)": -2.9, "rev-vdW-DF2": -4.1, "RPBE": -16.8, "ωB97M-V": -3.7}, "spread_in_decades": 1.7}]}, {"of": "From the adsorbed complex over saddle 2. The molecule can desorb instead, so this doesn't rank gases by how readily they react.", "rates": [{"celsius": 100, "log10_per_second": {"r²SCAN+rVV10": -0.1, "CCSD(T) on a cluster": -1.5, "HSE06-D3(BJ)": 0.4, "rev-vdW-DF2": 0.7, "RPBE": null, "ωB97M-V": 0.2}, "spread_in_decades": 2.2}, {"celsius": 200, "log10_per_second": {"r²SCAN+rVV10": 2.4, "CCSD(T) on a cluster": 1.3, "HSE06-D3(BJ)": 2.8, "rev-vdW-DF2": 3.0, "RPBE": null, "ωB97M-V": 2.6}, "spread_in_decades": 1.7}, {"celsius": 300, "log10_per_second": {"r²SCAN+rVV10": 4.0, "CCSD(T) on a cluster": 3.1, "HSE06-D3(BJ)": 4.3, "rev-vdW-DF2": 4.5, "RPBE": null, "ωB97M-V": 4.2}, "spread_in_decades": 1.4}, {"celsius": 400, "log10_per_second": {"r²SCAN+rVV10": 5.2, "CCSD(T) on a cluster": 4.4, "HSE06-D3(BJ)": 5.4, "rev-vdW-DF2": 5.6, "RPBE": null, "ωB97M-V": 5.3}, "spread_in_decades": 1.2}]}]}, "states": {"about": "All of these are r²SCAN+rVV10's, unless a key names another method. An atom's number is its place in the cell, and a bonded neighbour is any atom within about 1.3 times the sum of the covalent radii, which at a saddle can be a mere contact. Energies count from the surface before the step, with any arriving gas far away. An imaginary wavenumber is from DFT's curvature along a direction that the optimiser's model gave, so its size is a lower limit. Stiff vibrations are the harmonic ones above 1300 cm⁻¹, of the atoms around the reacting bonds alone. Bader's charges are left out where their basins were doubtful, and on a slab with covalent bonds between like atoms, where their signs can mislead. Löwdin's are on another scale, and are too positive by the electrons that their orbitals miss, as their mean shows. A slab's gap and edges are those of the whole thin slab at its k-points, surface states and underside included, so they aren't the material's own. Those points omit Γ, so they can overstate even the slab's gap, and serve only to compare states. Where a molecule has no bound empty level, its LUMO is a state of its box. The dipole is the whole cell's, and is positive where its positive end is on top.", "in_order": [{"state": "the surface before the step", "is": "a minimum", "lengths_Å": {"S73–H74": 1.35}, "stiff_vibrations_per_cm": [2658], "bonded_neighbours_Å": {"S73": "H74 1.35, Ge49 2.26", "H74": "S73 1.35"}, "loewdin_charges_e": {"S73": -0.21, "H74": 0.16, "mean of all atoms": 0.03}, "gap_eV": {"r²SCAN+rVV10": 1.38, "HSE06-D3(BJ)": 1.78}, "band_edges_from_the_vacuum_eV": {"r²SCAN+rVV10": {"highest_filled": -5.39, "lowest_empty": -4.02}, "HSE06-D3(BJ)": {"highest_filled": -5.61, "lowest_empty": -3.83}}, "dipole_e_Å": -0.36}, {"state": "the arriving gas", "is": "a molecule of Si₂Cl₆", "lengths_Å": {"Si85–Cl90": 2.03}, "bonded_neighbours_Å": {"Si85": "Cl91 2.03, Cl90 2.03, Cl92 2.03, Si87 2.33", "Cl90": "Si85 2.03"}, "loewdin_charges_e": {"Si85": 0.91, "Cl90": -0.2, "mean of all atoms": 0.08}, "homo_lumo_gap_eV": {"r²SCAN+rVV10": 6.07, "HSE06-D3(BJ)": 6.81}}, {"state": "the adsorbed complex", "is": "a minimum off the path, the lowest that was found with the gas whole, which may lie at another site", "energy_eV": -0.41, "lengths_Å": {"Si85–Cl90": 2.04, "Cl91–S73": 3.62, "Cl86–H82": 3.03}, "stiff_vibrations_per_cm": [2658], "bonded_neighbours_Å": {"S73": "H74 1.35, Ge49 2.26", "H82": "S81 1.35", "Si85": "Cl92 2.03, Cl91 2.04, Cl90 2.04, Si87 2.33", "Cl86": "Si87 2.04", "Cl90": "Si85 2.04", "Cl91": "Si85 2.04"}, "loewdin_charges_e": {"S73": -0.21, "H82": 0.15, "Si85": 0.9, "Cl86": -0.2, "Cl90": -0.2, "Cl91": -0.2, "mean of all atoms": 0.03}, "gap_eV": {"r²SCAN+rVV10": 1.38, "HSE06-D3(BJ)": 1.78}, "dipole_e_Å": -0.28}, {"state": "the path's start", "is": "a minimum", "energy_eV": -0.29, "lengths_Å": {"H74–Cl90": 3.16, "Si85–S73": 3.83, "S73–H74": 1.35, "Si85–Cl90": 2.05}}, {"state": "saddle 1", "is": "a saddle", "energy_eV": 0.36, "lengths_Å": {"H74–Cl90": 2.9, "Si85–S73": 2.34, "S73–H74": 1.37, "Si85–Cl90": 2.29}, "angles_deg": {"S73–H74–Cl90": 87, "Si85–Cl90–H74": 64, "H74–S73–Si85": 95, "Cl90–Si85–S73": 85}, "imaginary_wavenumber_per_cm": 22, "stiff_vibrations_per_cm": [2400], "bonded_neighbours_Å": {"S73": "H74 1.37, Si85 2.34, Ge49 2.36", "H74": "S73 1.37", "Si85": "Cl92 2.07, Cl91 2.15, Cl90 2.29, S73 2.34, Si87 2.36", "Cl90": "Si85 2.29"}, "loewdin_charges_e": {"S73": 0.04, "H74": 0.16, "Si85": 0.79, "Cl90": -0.37, "mean of all atoms": 0.03}, "gap_eV": {"r²SCAN+rVV10": 1.38, "HSE06-D3(BJ)": 1.78}, "dipole_e_Å": -0.73}, {"state": "intermediate 1", "is": "a minimum", "energy_eV": 0.35, "lengths_Å": {"H74–Cl90": 2.8, "Si85–S73": 2.29, "S73–H74": 1.38, "Si85–Cl90": 2.35}}, {"state": "saddle 2", "is": "a saddle", "energy_eV": 0.49, "lengths_Å": {"H74–Cl90": 2.25, "Si85–S73": 2.22, "S73–H74": 1.37, "Si85–Cl90": 3.07}, "angles_deg": {"S73–H74–Cl90": 125, "Si85–Cl90–H74": 57, "H74–S73–Si85": 91, "Cl90–Si85–S73": 74}, "imaginary_wavenumber_per_cm": 187, "stiff_vibrations_per_cm": [2331], "bonded_neighbours_Å": {"S73": "H74 1.37, Si85 2.22, Ge49 2.45", "H74": "S73 1.37", "Si85": "Cl92 2.04, Cl91 2.05, S73 2.22, Si87 2.37", "Cl90": "none"}, "loewdin_charges_e": {"S73": 0.02, "H74": 0.18, "Si85": 0.79, "Cl90": -0.56, "mean of all atoms": 0.03}, "gap_eV": {"r²SCAN+rVV10": 1.34, "HSE06-D3(BJ)": 1.75}, "dipole_e_Å": -0.44}, {"state": "the path's end", "is": "a minimum", "energy_eV": 0.12, "lengths_Å": {"H74–Cl90": 1.35, "Si85–S73": 2.13, "S73–H74": 1.98, "Si85–Cl90": 3.72}, "stiff_vibrations_per_cm": [1983], "bonded_neighbours_Å": {"S73": "Si85 2.13, Ge49 2.33", "H74": "Cl90 1.35", "Si85": "Cl91 2.04, Cl92 2.05, S73 2.13, Si87 2.37", "Cl90": "H74 1.35"}, "loewdin_charges_e": {"S73": -0.24, "H74": 0.2, "Si85": 0.79, "Cl90": -0.23, "mean of all atoms": 0.03}, "gap_eV": {"r²SCAN+rVV10": 1.37, "HSE06-D3(BJ)": 1.77}, "dipole_e_Å": -0.47}, {"state": "the surface after the step", "is": "a minimum", "lengths_Å": {"Si85–S73": 2.1}, "bonded_neighbours_Å": {"S73": "Si85 2.10, Ge49 2.29", "Si85": "Cl91 2.04, Cl92 2.06, S73 2.10, Si87 2.32"}, "loewdin_charges_e": {"S73": -0.27, "Si85": 0.8, "mean of all atoms": 0.03}, "gap_eV": {"r²SCAN+rVV10": 1.36, "HSE06-D3(BJ)": 1.77}, "band_edges_from_the_vacuum_eV": {"r²SCAN+rVV10": {"highest_filled": -5.49, "lowest_empty": -4.12}, "HSE06-D3(BJ)": {"highest_filled": -5.72, "lowest_empty": -3.95}}, "dipole_e_Å": -0.46}, {"state": "the leaving gas", "is": "a molecule of HCl", "lengths_Å": {"H74–Cl90": 1.28}, "stiff_vibrations_per_cm": [2970], "bonded_neighbours_Å": {"H74": "Cl90 1.28", "Cl90": "H74 1.28"}, "loewdin_charges_e": {"H74": 0.28, "Cl90": -0.19, "mean of all atoms": 0.05}, "homo_lumo_gap_eV": {"r²SCAN+rVV10": 7.77, "HSE06-D3(BJ)": 8.29}}]}, "structures": {"about": "Positions in Å of the reacting groups and the atoms that hold them, with the vacuum along +z. The slab is periodic in its plane, so two bonded atoms may be printed a cell apart. The minima and saddles are r²SCAN+rVV10's.", "the path's start": "Ge49 6.22 5.04 15.29; S73 5.71 5.24 17.47; H74 6.82 5.96 17.72; Si85 4.91 8.50 19.33; Cl86 2.92 11.36 19.15; Si87 4.54 10.64 20.14; Cl88 4.19 10.62 22.14; Cl89 6.18 11.79 19.75; Cl90 5.38 8.75 17.36; Cl91 6.45 7.60 20.31; Cl92 3.22 7.38 19.50", "saddle 1": "Ge49 6.29 5.06 15.20; S73 6.18 5.24 17.55; H74 7.20 6.15 17.59; Si85 4.55 6.72 18.35; Cl86 3.63 10.33 18.82; Si87 4.41 8.65 19.71; Cl88 3.32 8.38 21.41; Cl89 6.36 9.04 20.22; Cl90 5.27 8.12 16.68; Cl91 4.57 5.46 20.08; Cl92 2.82 6.09 17.41", "saddle 2": "Ge49 6.28 5.03 15.21; S73 6.31 5.40 17.63; H74 6.74 6.68 17.39; Si85 4.42 6.16 18.48; Cl86 3.58 9.80 19.03; Si87 4.55 8.17 19.73; Cl88 3.69 7.74 21.53; Cl89 6.52 8.56 20.07; Cl90 5.44 8.33 16.58; Cl91 4.11 4.71 19.91; Cl92 2.88 5.98 17.15", "the path's end": "Ge49 6.25 5.05 15.30; S73 6.35 5.56 17.57; H74 6.06 7.46 17.11; Si85 4.52 5.70 18.65; Cl86 3.31 9.08 19.46; Si87 4.53 7.58 20.10; Cl88 3.86 6.98 21.93; Cl89 6.44 8.26 20.30; Cl90 5.64 8.69 16.74; Cl91 4.35 4.10 19.90; Cl92 2.91 5.84 17.39"}, "run_times": ["search for the step's paths with the learned potential PET-MAD and D3(BJ) (92 atoms): 4,351 s on 16 vCPUs (AMD EPYC).", "first guesses at the step's saddles with the learned potential PET-MAD and D3(BJ) (92 atoms): 293 s on 16 vCPUs (AMD EPYC).", "searches for saddles and their ends with a learned potential, and not DFT, 3 runs (92 atoms): 24 to 334 s each on one shared H100.", "turning groups about their bonds, with no energies: 3 s on 4 vCPUs (AMD EPYC).", "relaxations with a learned potential, and not DFT, 2 runs (90 to 92 atoms): 23 to 30 s each on one shared H100.", "checks of the proposed structures with the learned potential PET-MAD and D3(BJ), 2 runs (92 atoms): 23 to 342 s each on 8 vCPUs (AMD EPYC).", "r²SCAN+rVV10 relaxation in our DFT code, with the learned potential PET-MAD choosing the steps, 10 runs (84 to 92 atoms): 64 to 226 s each on 16 vCPUs (AMD EPYC, Intel Xeon).", "r²SCAN+rVV10 single point in our DFT code, with a search for lower electronic states, 15 runs (84 to 92 atoms): 101 to 538 s each on 16 vCPUs (AMD EPYC, AMD EPYC 9755, Intel Xeon, Intel Xeon 6975P-C).", "r²SCAN+rVV10 relaxation of a molecule in our DFT code, with the learned potential PET-MAD choosing the steps, 2 runs (2 to 8 atoms): 14 to 21 s each on 8 vCPUs (AMD EPYC, Intel Xeon).", "r²SCAN+rVV10 single point of a molecule in our DFT code, with a search for lower electronic states, 2 runs (2 to 8 atoms): 22 to 29 s each on 8 vCPUs (AMD EPYC, Intel Xeon).", "r²SCAN+rVV10 search for saddles and their ends in our DFT code, with the learned potential PET-MAD choosing the steps (92 atoms): 5,386 s on 16 vCPUs (Intel Xeon).", "search for the lowest product with the learned potential PET-MAD and D3(BJ) (92 atoms): 319 s on 16 vCPUs (AMD EPYC).", "rev-vdW-DF2 single point in our DFT code, with a search for lower electronic states, 2 runs (84 to 90 atoms): 109 to 122 s each on 16 vCPUs (AMD EPYC).", "RPBE single point in our DFT code, with a search for lower electronic states, 2 runs (84 to 90 atoms): 104 to 106 s each on 16 vCPUs (AMD EPYC, Intel Xeon).", "HSE06-D3(BJ) single point in our DFT code, with a search for lower electronic states (90 atoms): 991 s on 16 vCPUs (Intel Xeon).", "ωB97M-V single point in our DFT code, with a search for lower electronic states (90 atoms): 3,718 s on 16 vCPUs (Intel Xeon).", "rev-vdW-DF2 single point of a molecule in our DFT code, with a search for lower electronic states, 2 runs (2 to 8 atoms): 16 to 17 s each on 8 vCPUs (AMD EPYC, AMD EPYC 9755).", "RPBE single point of a molecule in our DFT code, with a search for lower electronic states, 2 runs (2 to 8 atoms): 11 to 13 s each on 8 vCPUs (AMD EPYC, Intel Xeon).", "HSE06-D3(BJ) single point of a molecule in our DFT code, with a search for lower electronic states (8 atoms): 14 s on one H200.", "ωB97M-V single point of a molecule in our DFT code, with a search for lower electronic states (8 atoms): 13 s on one H200.", "HSE06-D3(BJ) single point of a molecule in our DFT code, with a search for lower electronic states (2 atoms): 13 s on 8 vCPUs (AMD EPYC 9755).", "ωB97M-V single point of a molecule in our DFT code, with a search for lower electronic states (2 atoms): 52 s on 8 vCPUs (Intel Xeon).", "HSE06-D3(BJ) single point in our DFT code, with a search for lower electronic states (84 atoms): 28 s on one H200.", "ωB97M-V single point in our DFT code, with a search for lower electronic states (84 atoms): 65 s on one H200.", "rev-vdW-DF2 single points on 5 structures in our DFT code, with a search for lower electronic states (92 atoms): 702 s on 16 vCPUs (AMD EPYC).", "RPBE single points on 5 structures in our DFT code, with a search for lower electronic states (92 atoms): 789 s on 16 vCPUs (Intel Xeon).", "HSE06-D3(BJ) single points on 5 structures in our DFT code, with a search for lower electronic states (92 atoms): 5,803 s on 16 vCPUs (AMD EPYC).", "ωB97M-V single points on 5 structures in our DFT code, with a search for lower electronic states (92 atoms): 21,621 s on 16 vCPUs (Intel Xeon 6975P-C).", "r²SCAN+rVV10 force constants by finite differences in our DFT code, 6 runs (84 to 92 atoms): 436 to 3,794 s each on 16 vCPUs (AMD EPYC, Intel Xeon).", "r²SCAN+rVV10 force constants by finite differences in our DFT code, 2 runs (2 to 8 atoms): 50 to 207 s each on 8 vCPUs (AMD EPYC, Intel Xeon).", "single points of a molecule or a capped cluster in HSE06-D3(BJ), ωB97M-V, r²SCAN+rVV10, in a triple-zeta basis, in our DFT code, 8 runs (2 to 14 atoms): 6 to 70 s each on 8 vCPUs (AMD EPYC, AMD EPYC 9755, Intel Xeon).", "CCSD(T) of a molecule or a capped cluster in a triple-zeta basis, with MP2 in a quadruple-zeta one, in our DFT code, 2 runs (2 to 6 atoms): 8 to 15 s each on 8 vCPUs (AMD EPYC, Intel Xeon).", "CCSD(T) of a molecule or a capped cluster in a triple-zeta basis, with MP2 in a quadruple-zeta one, in our DFT code (8 atoms): 35 s on 16 vCPUs (AMD EPYC).", "CCSD(T) of a molecule or a capped cluster in a triple-zeta basis, with MP2 in a quadruple-zeta one, in our DFT code, 5 runs (12 to 14 atoms): 35 to 79 s each on 32 vCPUs (AMD EPYC, Intel Xeon)."]}